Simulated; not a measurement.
{"formula": "ZnC2S2O6F6", "space_group": "R-3", "property": "Seebeck coefficient against doping and temperature", "of": {"carriers": "holes"}, "method": {"name": "Boltzmann equation at a constant relaxation time, on r²SCAN's bands with spin–orbit coupling and without rVV10", "program": "The DFT code and BoltzTraP2 26.3.1", "known_error": "In our only tests with gaps over 1 eV in r²SCAN, on three oxides and TiCoSb, whose gaps reach 2.2 eV, it fell short of all 14 measured coefficients, typically by a third. Our checks add no k-points between the lines that a note describes, so a value can occasionally be off by several times what they show, above all where many bands cross near an edge, as in a supercell."}, "notes": ["Each mass is that of one parabolic band with as many holes and the same conductivity or Seebeck coefficient.", "While one sign of carrier conducts, the coefficient depends on how the relaxation time changes with energy, and not on its length. The second set of values has scattering in proportion to the density of states, which in doped crystals missed measurements by more, nearly always falling short, and sometimes had the wrong sign.", "Doping only moves the Fermi level in the static crystal's bands, which is crude at 10²¹ per cm³. Phonon drag and polarons are left out, and whether the crystal can be so doped or so heated isn't calculated.", "The remaining notes are on the crystal's structure and ground state.", "The gap in r²SCAN+rVV10 is typically 20 to 30% too narrow, by our tests."], "caution": "Some of these results are doubtful; see the notes after them.", "structure": {"cell": {"a": 4.868, "c": 30.664}, "sites": [["Zn", "3a", 0, 0, 0], ["C", "6c", 0, 0, 0.2212], ["S", "6c", 0, 0, 0.2814], ["O", "18f", 0.0311, 0.39, 0.3738], ["F", "18f", 0.0212, 0.2675, 0.2068]], "relaxed_in": "r²SCAN+rVV10", "starting_structure": "a calculated one from the Materials Cloud three-dimensional crystals database, as copied in the data set Massive Atomic Diversity"}, "values": {"net_doping_per_cm3": [1e+18, 1e+19, 1e+20, 1e+21], "seebeck_coefficient_microvolt_per_K": {"300 K": [741, 543, 344, 144], "600 K": [786, 588, 389, 189], "900 K": [811, 613, 414, 214]}, "seebeck_coefficient_with_scattering_by_density_of_states_microvolt_per_K": {"300 K": [755, 556, 359, 168], "600 K": [819, 620, 422, 223], "900 K": [835, 637, 438, 235]}, "seebeck_coefficient_by_axis_microvolt_per_K": {"a": {"300 K": [741, 543, 344, 144], "600 K": [786, 588, 389, 188], "900 K": [811, 612, 414, 213]}, "c": {"300 K": [660, 462, 263, 68], "600 K": [833, 635, 442, 310], "900 K": [1143, 945, 749, 566]}}, "conductivity_over_relaxation_time_1e18_per_ohm_m_s": {"300 K": [0.0093, 0.093, 0.92, 8.7], "600 K": [0.008, 0.08, 0.8, 7.6], "900 K": [0.0074, 0.074, 0.73, 7.1]}, "conductivity_over_relaxation_time_by_axis_1e18_per_ohm_m_s": {"a": {"300 K": [0.014, 0.14, 1.4, 13], "600 K": [0.012, 0.12, 1.2, 11], "900 K": [0.011, 0.11, 1.1, 11]}, "c": {"300 K": [1.7e-05, 0.00017, 0.0016, 0.0094], "600 K": [9.6e-06, 9.6e-05, 0.00094, 0.0079], "900 K": [2.5e-05, 0.00025, 0.0025, 0.029]}}, "fermi_level_below_the_valence_band_top_eV": {"300 K": [-0.17, -0.11, -0.05, 0.02], "600 K": [-0.38, -0.26, -0.14, -0.01], "900 K": [-0.6, -0.42, -0.24, -0.05]}, "conductivity_mass_in_electron_masses": {"300 K": [3.0, 3.0, 3.1, 3.3], "600 K": [3.5, 3.5, 3.5, 3.7], "900 K": [3.8, 3.8, 3.8, 4.0]}, "seebeck_mass_in_electron_masses": {"300 K": [6.8, 6.8, 6.7, 5.8], "600 K": [4.8, 4.8, 4.8, 4.3], "900 K": [3.9, 3.9, 3.9, 3.6]}, "highest_power_factor_over_relaxation_time_1e10_W_per_m_K2_s": {"300 K": 19, "600 K": 27, "900 K": 32}, "doping_at_that_power_factor_per_cm3": {"300 K": 6e+20, "600 K": 1e+21, "900 K": 1e+21}, "seebeck_coefficient_at_that_power_factor_microvolt_per_K": {"300 K": 184, "600 K": 189, "900 K": 214}, "gap_of_these_bands_eV": 6.73}, "ground_state": {"method": "r²SCAN+rVV10", "program": "dft", "energy_above_hull_meV_per_atom": 127, "magnetic_order": "none"}, "notes_on_the_results": {"notes": ["The bands have a gap of 6.73 eV, against a gap of 6.73 eV without spin–orbit coupling.", "Within 0.3 eV of their top, the valence bands have maxima at the zone-boundary point k = (0, 0.5, 1) (3 valleys) and at a point near k = (0.67, −0.33, 0.04) (2 valleys, 0.15 eV lower). Here k is in the reciprocal axes of the conventional cell. Valleys with a barrier of under 15 meV between them count as one. Where two bands cross, the interpolation can make the crossing look like a valley.", "The sums count the calculated bands' states within 1.2 eV of the band edges, with BoltzTraP2's limit on the Fermi function's argument (fd._FD_XMAX) set to 60. For the second set, our script finds the mean squared velocity at each energy in bins of 0.005 meV, on up to eight randomly shifted k-meshes.", "BoltzTraP2 interpolated the bands from 1,042 k-points that symmetry leaves distinct, and misses further points near the edges by about 1 meV. The crystal's lattice planes lie up to 10.2 Å apart, so each k-point near a band edge was put on a line of 16 across the zone, at right angles to those planes. As a check, the sums were repeated with lines of half as many, and with a Fourier series that is smoother from one line to the next, each time with other random shifts. That changes the given tables of Seebeck coefficients and conductivities by 2% or less, with a coefficient's size taken as at least 86 μV/K and at most 500.", "The values without an axis are for grains of all orientations side by side. It can conduct under 5% as well along c as it does at best, so the coefficient there is of little use.", "The highest power factor is sought among the dopings of 10¹⁷ to 10²¹ per cm³ that give the coefficient the carriers' own sign, and leave the Fermi level within 0.5 eV of the gap. At 600 and 900 K it is still rising at one of those limits."]}, "run_times": {"this_property": ["r²SCAN single point (17 atoms, 49 k-points): 6 s on 4 vCPUs (AMD EPYC).", "r²SCAN single point (17 atoms, 242 k-points): 7 s on 16 vCPUs (AMD EPYC).", "r²SCAN single point with band energies (17 atoms, 49 k-points, bands at 69 k-points): 8 s on 16 vCPUs (AMD EPYC).", "r²SCAN single point with band energies (17 atoms, 49 k-points, bands at 10 k-points): 4 s on 4 vCPUs (AMD EPYC).", "r²SCAN+SOC single point with band energies, 2 runs (17 atoms, 49 k-points): 15 s (bands at 42 k-points) and 52 s (bands at 222 k-points) on 16 vCPUs (AMD EPYC).", "r²SCAN+SOC single point with band energies, 4 runs (17 atoms, 49 k-points, bands at 206 k-points): 41 s to 1.8 min each on 16 vCPUs (Intel Xeon), summing to 4.8 min.", "BoltzTraP2, band interpolation and Boltzmann transport, 3 runs (17 atoms, 6 bands): from 12 s (522 irreducible k-points) to 25 s (1,042 irreducible k-points) on 4 vCPUs (AMD EPYC), summing to 53 s.", "BoltzTraP2, band interpolation and search for valleys (17 atoms, 6 bands, 224 irreducible k-points): 2 s on 4 vCPUs (AMD EPYC).", "Together these used 1.7 vCPU-hours."]}}